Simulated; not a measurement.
{"formula": "Au2SbF8", "space_group": "C2/m", "property": "relaxed structure and formation energy", "method": {"name": "r²SCAN+rVV10", "program": "dft", "known_error": "On layered crystals in our tests, it missed measured formation enthalpies by 0.08 eV per atom and volumes by 1.9% on average; but in 131 F-rich crystals, r²SCAN+rVV10, mostly without a U, made every volume smaller than the measured one, by 6% on average. Its competing phases and elements may have used any of our builds. Put on one zero, their energies agreed within 0.13 meV per atom in nine of ten, but about one magnetic run in fifty ended in another state."}, "notes": ["A learned potential took the relaxation's first steps, and DFT finished it. No distortion of lower symmetry was looked for, except any that an order of spins or orbitals brings, so the crystal may be unstable against one.", "The values with spin–orbit coupling rest on a further run, with no atom moved. All the others leave it out.", "The hull is built from a list of measured and predicted phases of these elements, in the same method. Most of those were relaxed by a learned potential and then loosely by DFT, which in a few left the potential's cell as it was.", "In our tests the cohesive energies of 22 transition metals missed by 0.4 eV per atom on average, and a compound carries its elements' errors in proportion.", "The states at the Fermi level are averaged over about 0.1 eV.", "A label such as F1 counts that element's sites, in the structure's order.", "The formation energy is relative to fcc Au, rhombohedral Sb and F₂ molecules.", "Our list of phases has no other structure of this formula, so none was compared."], "caution": "Some of these results are doubtful; see the notes after them.", "values": {"formation_energy_eV_per_atom": -1.699, "energy_above_hull_meV_per_atom": 72, "cohesive_energy_eV_per_atom": 3.29, "band_gap_eV": 0.0, "states_at_fermi_level_per_eV_per_atom": 0.06, "unenhanced_sommerfeld_coefficient_mJ_per_K2_per_mol_of_atoms": 0.14, "density_g_per_cm3": 7.1, "volume_Å3_per_atom": 14.19, "magnetic_order": "none", "formation_energy_with_spin_orbit_eV_per_atom": -1.697, "band_gap_with_spin_orbit_eV": 0.0, "states_at_fermi_level_with_spin_orbit_per_eV_per_atom": 0.06, "dimensions_of_bonding": 2, "is_polar": false, "nearest_neighbours_Å": {"Sb–F": 1.87, "Au–F": 1.91}, "neighbours": {"Au": "2 F at 1.91 and 2.06 Å (176° apart) and 2 Au at 2.71 Å [2 more F at 2.83 Å]", "Sb": "6 F (4 at 1.87 and 2 at 1.97 Å) [SbF₆ octahedron]", "F1": "1 Sb at 1.97 Å and 1 Au at 2.06 Å (Sb–F–Au 158°)", "F2": "1 Au at 1.91 Å", "F3": "1 Sb at 1.87 Å"}, "shortest_distances_of_other_pairs_Å": {"Au–Sb": 3.96}, "lowest_mixture_of_other_formulas": [{"formula": "Au3Sb3F22", "space_group": "Pc", "share_of_atoms": 0.849, "formation_energy_eV_per_atom": -1.976, "structure_is_from": "the Materials Project"}, {"formula": "Au3F8", "space_group": "P2_1/c", "share_of_atoms": 0.083, "formation_energy_eV_per_atom": -1.137, "structure_is_from": "the Materials Project"}, {"formula": "Au", "share_of_atoms": 0.068}], "energy_above_that_mixture_meV_per_atom": 72}, "structure": {"cell": {"a": 9.064, "b": 5.347, "c": 6.452, "beta": 86.59}, "sites": [["Au", "4i", 0.2606, 0, 0.4704], ["Sb", "2a", 0, 0, 0], ["F", "4i", 0.0928, 0, 0.2677], ["F", "4i", 0.4046, 0, 0.675], ["F", "8j", 0.129, 0.2449, 0.8903]], "relaxed_in": "r²SCAN+rVV10", "before_relaxation": {"source": "a calculated one from the Alexandria database", "space_group": "C2/m", "cell": {"a": 11.788, "b": 5.505, "c": 5.91, "beta": 94.34}, "sites": [["Au", "4i", 0.2414, 0, 0.4681], ["Sb", "2a", 0, 0, 0], ["F", "4i", 0.0756, 0, 0.3152], ["F", "4i", 0.3921, 0, 0.6216], ["F", "8j", 0.1034, 0.2384, 0.9093]]}}, "notes_on_the_results": {"notes": ["The crystal's relaxation moved far from the starting structure.", "The strongest bonds, judged by their lengths, form layers, and the shortest contact between those is F–F at 2.68 Å.", "No lower state came from starting with parallel or opposed spins. The first, coarse run had moments, which died in the relaxation.", "Its Fermi level lies about 0.9 eV below a gap of about 1.0 eV, with 1 hole between them for every 11 atoms.", "In our runs, under 1% of the halogen-rich crystals that began from a measured structure were metals without moments. So the real crystal may distort, split its valences or take moments, and have a gap, though HSE06 seldom opened one in such a metal's own structure."]}, "run_times": {"relaxation_and_ground_state": ["The learned potential PET-MAD, first guess at the structure, which DFT may not use (11 atoms): 12 s on 4 vCPUs (AMD EPYC).", "r²SCAN+rVV10 single point, 3 runs (11 atoms): from 10 s (50 k-points, spin-polarised) to 10 s (144 k-points, light settings) on 4 vCPUs (AMD EPYC), summing to 30 s.", "r²SCAN+rVV10 single point, 7 runs (spin-polarised, light settings): from 8 s (11 atoms, 128 k-points) to 14 s (22 atoms, 64 k-points) on 16 vCPUs (AMD EPYC), summing to 73 s.", "r²SCAN+rVV10 relaxation, 4 runs (11 atoms): from 16 s (576 k-points, 2 steps) to 53 s (245 k-points, spin-polarised, 14 steps) on 16 vCPUs (AMD EPYC), summing to 2.4 min.", "r²SCAN+rVV10 single point with band energies (11 atoms, 288 k-points, bands at 399 k-points): 14 s on 16 vCPUs (AMD EPYC).", "r²SCAN+rVV10 single point with density of states (11 atoms, 144 k-points, 1,152-point k-mesh for the density of states): 8 s on 16 vCPUs (AMD EPYC).", "r²SCAN+rVV10+SOC single point with density of states (11 atoms, 144 k-points, 1,152-point k-mesh for the density of states): 34 s on 16 vCPUs (AMD EPYC).", "Together these used 75 vCPU-minutes."]}}